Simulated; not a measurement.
{"kind": "a ferroelectric domain wall's energy and its barrier to moving", "material": "HfO₂", "phase": "the polar orthorhombic phase (Pca2₁), with its long axis a, its polar and spacer layers of oxygen stacked along b, and its polar axis c. Its non-polar parent is taken as the cubic fluorite", "condition": "a bulk crystal strained across its polar axis, by −2% in both directions, with c relaxed, as in a film", "wall": "180° wall on (010), with the tetragonal pattern reversed and the polar layers in register, which is locally Pbca", "domains": "B is A under the operation (a,b,−c) about a cation's site of the cubic fluorite. The tetragonal pattern is the oxygen columns' alternating shift along a.", "route": "As the wall moves, the threefold oxygens pass through the cations' plane, into the next tetrahedron along c. A layer that is half switched shears towards the monoclinic phase, and isn't counted as a form of this wall.", "method": "Plane-wave PAW DFT at 0 K, with no applied field and no zero-point energy, in our DFT code, whose builds are named with the runs below. The main method is r²SCAN+rVV10, on whose forces the structures were relaxed. The periodic cell has 132 sites and two walls, and is 54 Å long. Its first two vectors are the single domain's, and its third was free, under that domain's own stress, so that the energies are enthalpies. The two domains were joined at a plane and relaxed, from 1 start. The learned potential PET-MAD then relaxed 15 shaken or shifted copies of one wall, and found no other low form that passed our tests, which bar a sheared one. The step is a climbing elastic band of 9 images, on which one wall moves by 4.92 Å to its next like place, everywhere at once. PET-MAD relaxed 4 starting paths, and DFT 1 of them, with steps that the potential proposed. The barrier counts from the wall's own form, and a band can pass a monoclinic layer that lies lower than its images show. For those starts and steps, a rough term for long-range electric fields was added to the potential. All that was done again in r²SCAN and PBEsol, each from its own relaxed crystal. The values in LDA and HSE06 are single points on the main method's structures, stretched to each one's own lattice, which tend to agree better than separate relaxations would. VASP 6.6.1 repeated the main method's points, with its own PAW potentials at 600 eV. Our DFT code's energies are on a 4×4×1 k-mesh through Γ, where the relaxations had it shifted, at a cutoff of 540 eV (510 in HSE06). Its search for lower electronic states was on for each of those points, which were closed shells, without spin. A real wall moves far more easily, by small nuclei and with the help of heat.", "numerical_checks": "In a few early wurtzites and PbTiO₃, VASP's wall energies and barriers on the same structures lay within 3% of these. In 19 walls a search three times as wide changed no energy by over 0.1%, and lowered no barrier by over 3.4 mJ/m² (7%). In short cells of 17 wurtzites and PbTiO₃ the RPA's wall energies lay 3 to 14% over r²SCAN's, and its barriers within 9%. In AgI, CuI and CuBr its energies were 25 to 290% higher, and its barriers up to 41%. In nine fluorites its energies lay within 3%, but for the Pbca wall's, which were about 10 mJ/m² (35 to 71%) lower, and its barriers were up to 54% higher. In longer cells GaN's values moved by under 1%, and the energy and barrier of PbTiO₃'s 90° wall by 1.5 and 11%.", "series": ["The 180° wall on (010), with the tetragonal pattern reversed and the polar layers in register, which is locally Pbca, moving so that the threefold oxygens pass through the cations' plane, into the next tetrahedron along c, in bulk HfO₂ that is strained across its polar axis, changing the biaxial strain"], "lab_check": "No measured wall energy, barrier or binding energy was found for HfO₂ or ZrO₂, so these values are unchecked. Of the first twelve 180° walls calculated in Hf₀.₅Zr₀.₅O₂, the main method's lowest is the one that is locally Pbca, which is the one that has been imaged (PMC8814215). That is a weak test, since earlier calculations agree. A preprint's line scans find more La at two of HfO₂'s walls than in the domains (arXiv:2603.15041), and our mark, set beforehand, was that La paired with a vacancy binds by over 0.05 eV at more than half of the walls. It does so at four of the six that were calculated, one of them by only 0.07 eV, and the other two give no binding, since the vacancy hops. That too is weak, as it tests only a sign, and our rule for telling a hop was settled after those runs.", "doubts": ["Some of these results are doubtful; see the notes after them."], "wall_energy_mJ_per_m2": {"r²SCAN+rVV10": -78.8, "r²SCAN": -69.7, "PBEsol": -68.5, "LDA": -74.0, "HSE06": -62.5, "r²SCAN+rVV10 in VASP": -78.5}, "barrier_to_one_step_mJ_per_m2": {"r²SCAN+rVV10": 214.7, "r²SCAN": 218.5, "PBEsol": 210.4, "LDA": 231.3, "HSE06": 243.4, "r²SCAN+rVV10 in VASP": 227.3}, "agreement": "The methods agree on the sign of the wall's energy, and span 21% of the largest value. The methods agree on the sign of the barrier, and span 14% of the largest value.", "frame": "The wall lies in the xy plane, with the domain A above it and B below, and a step moves it upwards, so that B grows. From the non-polar parent, A's cations are shifted against its anions towards +x, and B's towards −x, and at a 90° wall both towards +z as well. A row is a line of atoms along x.", "in_r²SCAN+rVV10": {"single_domain": {"lattice_Å": {"a": 5.127, "b": 4.917, "c": 5.111}, "tensile_stress_GPa": {"a": -11.0, "b": -10.3, "c": 0.0}, "change_of_polarisation_as_the_wall_passes_by_Berry_phases_µC_per_cm2": 133.8}, "expansion_across_the_wall_pm": -4, "offset_of_A's_cation_lattice_from_B's_along_x_and_y_pm": [-10, 0], "rows_across_the_wall": {"columns": "element, height above the wall (Å), shift along x (Å) from the middle of its four cations in the cubic parent", "rows": ["O -7.4 0.602", "O -7.4 0.604", "O -4.9 -0.002", "O -4.9 -0.002", "O -2.5 0.621", "O -2.5 0.632", "O 0.0 0.016", "O 0.0 -0.016", "O 2.5 -0.632", "O 2.5 -0.621", "O 4.9 0.002", "O 4.9 0.001", "O 7.4 -0.605", "O 7.4 -0.602"]}, "bonds_and_charges": {"about": "An ion's neighbours are the counter-ions within 1.27 times the mean of its three shortest bonds.", "in_a_domain": {"O": {"least_and_most_Bader_charge": [-1.37, -1.36]}, "Hf": {"ions_by_number_of_neighbours": {"7": 4}, "shortest_mean_longest_bond_Å": [2.009, 2.125, 2.198], "least_and_most_Bader_charge": [2.73, 2.73]}}, "within_2.9_Å_of_the_wall": {"O": {"least_and_most_Bader_charge": [-1.37, -1.35]}, "Hf": {"ions_by_number_of_neighbours": {"7": 4}, "shortest_mean_longest_bond_Å": [2.009, 2.124, 2.194], "least_and_most_Bader_charge": [2.72, 2.72]}}, "the_same_at_the_top_of_the_step": {"Hf": {"ions_by_number_of_neighbours": {"6": 2, "7": 4}, "shortest_mean_longest_bond_Å": [1.982, 2.113, 2.199], "least_and_most_Bader_charge": [2.71, 2.72]}, "O": {"least_and_most_Bader_charge": [-1.37, -1.35]}}}, "step": {"wall's_area_in_the_cell_Å2": 26.2, "images'_energies_meV": [0, 6, 56, 233, 351, 8, 348, 214, 55, 6, 0], "share_of_the_step's_dipole_by_formal_charges": [0.0, 0.01, 0.05, 0.15, 0.27, 0.5, 0.73, 0.86, 0.96, 1.0, 1.0], "furthest_move": "O, by 1.19 Å", "order": "The cell's 2 moving rows go partly out of step.", "field_that_would_tilt_every_image_below_the_start_to_first_order_MV_per_cm": 15.0}}, "in_r²SCAN": {"lattice_Å": {"a": 5.141, "b": 4.929, "c": 5.124}, "tensile_stress_GPa": {"a": -10.6, "b": -10.3, "c": 0.0}, "change_of_polarisation_as_the_wall_passes_by_Berry_phases_µC_per_cm2": 135.4}, "in_PBEsol": {"lattice_Å": {"a": 5.124, "b": 4.917, "c": 5.111}, "tensile_stress_GPa": {"a": -10.5, "b": -9.8, "c": 0.0}, "change_of_polarisation_as_the_wall_passes_by_Berry_phases_µC_per_cm2": 133.5}, "band_edges": {"about": "On the k-mesh, with the potentials lined up in the middles of the domains.", "r²SCAN+rVV10": {"gap_of_a_single_domain_eV": 4.966, "gap_of_the_cell_with_walls_eV": 4.899, "shifts_of_its_valence_and_conduction_edges_eV": [-0.02, -0.09]}, "HSE06": {"gap_of_a_single_domain_eV": 6.106, "gap_of_the_cell_with_walls_eV": 6.038, "shifts_of_its_valence_and_conduction_edges_eV": [-0.02, -0.09]}}, "structure_in_r²SCAN+rVV10": {"about": "The atoms within 5.5 Å of the plane where the domains were joined, in Å.", "cell": [[5.111, 0.0, 0.0], [0.0, 5.127, 0.0], [0.0, 0.0, 54.019]], "atoms": ["O 1.326 1.330 -4.675", "O 3.881 1.235 -4.675", "O 1.325 3.895 -5.133", "O 3.880 3.795 -5.133", "Hf 0.051 2.738 -3.772", "Hf 2.607 -0.174 -3.772", "O -0.613 1.929 -2.051", "O 1.943 0.635 -2.051", "O -0.601 4.489 -2.845", "O 1.954 3.202 -2.845", "Hf 0.037 0.179 -1.124", "Hf 2.593 2.385 -1.124", "O 1.298 1.346 0.240", "O 3.853 1.218 0.240", "O 1.266 3.781 -0.245", "O 3.822 3.909 -0.245", "Hf -0.029 2.742 1.119", "Hf 2.526 -0.178 1.119", "O 0.609 1.925 2.840", "O 3.165 0.638 2.840", "O 0.621 4.492 2.046", "O 3.176 3.198 2.046", "Hf -0.043 0.175 3.768", "Hf 2.512 2.389 3.768", "O 1.238 1.232 5.128", "O 3.794 1.332 5.128", "O 1.237 3.798 4.670", "O 3.793 3.893 4.670"]}, "notes_on_the_results": {"doubts": ["In r²SCAN: The band passes a form that lies at least 35 meV below both its ends (9% of its height), which the values leave out.", "In PBEsol: The band passes a form that lies at least 30 meV below both its ends (8% of its height), which the values leave out."]}, "run_times": ["r²SCAN+rVV10 relaxation of the unit cell in our DFT code, with starts or steps proposed by the learned potential PET-MAD, and its Berry phases, 2 runs (12 atoms): 73 to 84 s each on 8 vCPUs (AMD EPYC).", "r²SCAN+rVV10 relaxations and elastic bands of a clean wall in our DFT code, with starts or steps proposed by the learned potential PET-MAD and a rough term for long-range fields (132 atoms): 4,058 s on 16 vCPUs (AMD EPYC).", "r²SCAN+rVV10 single points in our DFT code, with a search for lower electronic states (132 atoms): 1,348 s on 16 vCPUs (AMD EPYC).", "LDA relaxation of the unit cell in our DFT code, with starts or steps proposed by the learned potential PET-MAD, and its Berry phases, 2 runs (12 atoms): 55 to 128 s each on 8 vCPUs (AMD EPYC).", "LDA single points in our DFT code, with a search for lower electronic states (132 atoms): 352 s on 16 vCPUs (AMD EPYC).", "HSE06 relaxation of the unit cell in our DFT code, with starts or steps proposed by the learned potential PET-MAD, 2 runs (12 atoms): 63 to 91 s each on 8 vCPUs (AMD EPYC, Intel Xeon).", "HSE06 single points in our DFT code, with a search for lower electronic states (132 atoms): 168 s on one H200.", "r²SCAN relaxation of the unit cell in our DFT code, with starts or steps proposed by the learned potential PET-MAD, and its Berry phases, 2 runs (12 atoms): 61 to 83 s each on 8 vCPUs (AMD EPYC).", "r²SCAN relaxations and elastic bands of a clean wall in our DFT code, with starts or steps proposed by the learned potential PET-MAD and a rough term for long-range fields (132 atoms): 5,488 s on 16 vCPUs (AMD EPYC).", "r²SCAN single points in our DFT code, with a search for lower electronic states (132 atoms): 1,405 s on 16 vCPUs (AMD EPYC).", "PBEsol relaxation of the unit cell in our DFT code, with starts or steps proposed by the learned potential PET-MAD, and its Berry phases, 2 runs (12 atoms): 63 to 74 s each on 8 vCPUs (AMD EPYC).", "PBEsol relaxations and elastic bands of a clean wall in our DFT code, with starts or steps proposed by the learned potential PET-MAD and a rough term for long-range fields (132 atoms): 4,412 s on 16 vCPUs (AMD EPYC).", "PBEsol single points in our DFT code, with a search for lower electronic states (132 atoms): 370 s on 16 vCPUs (AMD EPYC)."]}